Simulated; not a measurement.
{"material": "Hf₂Au on c-BN(001)", "family": "contacts to nitride semiconductors", "design": {"semiconductor": "c-BN", "face": "(001)", "contact": "Hf2Au"}, "name": "Hf₂Au on c-BN(001)", "semiconductor": "c-BN", "semiconductor_face": "(001)", "contact": "Hf2Au", "contact_structure": "relaxed from COD 1510176", "contact_space_group": "I4/mmm", "spin": "none, so any magnetic order is left out", "terminating_element": null, "segregated_element": null, "method": "Periodic cells of alternating semiconductor and contact, each with two interfaces and its own orientation of the contact, which takes the strain. The learned potential PET-MAD chose each cell's endings and arrangement. Our DFT code then relaxed all but the semiconductor's middle in r²SCAN (PAW, 480 eV). A barrier joins r²SCAN's Fermi level to the bulk's HSE06 band edges through the electrostatic potential in that middle, with spin–orbit coupling in the valence edge. It and the interface energy are means of the cell's two interfaces. The interface energy is against the bulk semiconductor and the strained contact, whose strain energy is the learned potential's, at the chemical potentials given, which are in the middle of any range that is left free, and against the pure element for any added atoms. That with no reservoir has each cell at the potentials that favour it least, of those that the two crystals allow. A relaxation has settled once its forces are under 0.12 eV/Å and the next step promises under 0.03 eV, or once they are under 0.35 eV/Å and two steps have gained under 0.03 eV.", "check_against_measurements": {"summary": "This method failed its comparison with measurements on such contacts. Against published electron barriers of 13 contacts on GaN and AlN, it was 1.16 eV off (root mean square), though studies of n-type and p-type layers differ by more than that among themselves. Within one study, the difference between two contacts was 1.00 eV off, which is worse than the 0.42 eV of predicting none. AlGaN₂, BN, most compounds and interface energies are unchecked. That comparison came before the search was made to favour stoichiometric faces, and a rerun of most of its cases was still worse than predicting none. The calculated gaps of GaN and AlN are 3.15 and 5.61 eV, against a measured 3.43 (Liu et al., MRS Proceedings) and 6.02 (Physical Review B 82, 075208, 2010). So these values are this method's, and aren't known to be a real contact's.", "properties": {}}, "notes": ["with one cell, the barrier is that of the arrangement found, and another search could give a different one", "every interface is clean and at 0 K; the search lets the outer 3 to 4 Å of each crystal mix, which for a reactive metal can take up most or all of the contact, as that may be only 11 Å thick", "the search is short and can miss the lowest arrangement, and the barriers have no image lowering or band bending", "the k-mesh is shifted to leave out the zone's centre, so states at a band's very edge aren't sampled; a negative barrier means that the Fermi level lies in the band, and its size is rough", "VASP supplied the band edges' small steps from the k-mesh to the true extrema, and the spin–orbit shift", "in choosing the cells, any more or less N than a stoichiometric face has was priced at whichever end of the semiconductor's range of chemical potentials favours it least"], "electron_barrier_eV": 2.71, "hole_barrier_eV": 3.07, "hse06_band_gap_eV": 5.78, "interface_energy_J_per_m2": 2.13, "interface_energy_with_no_reservoir_J_per_m2": 2.54, "values_are": "means over the cells", "cells_without_a_result": 0, "barrier_standard_error_eV": 0.27, "barrier_standard_error_is": "from the 0.27 eV by which such a contact's cells usually scatter", "chemical_potentials_against_the_elements_eV": {"B": -1.32, "N": -1.32, "Hf": -0.35, "Au": -0.69}, "cells": [{"contact_face": "(001)", "contact_strains_percent": [0.1, 0.1], "area_angstrom2": 52.2, "formula": "Au15B74Hf30N76", "electron_barrier_eV": 2.71, "hole_barrier_eV": 3.07, "interface_energy_J_per_m2": 2.13, "rough_electron_barriers_at_the_semiconductors_upper_and_lower_faces_from_the_field_in_its_middle_eV": [2.77, 2.64], "k_mesh": [4, 4, 1], "largest_force_eV_per_angstrom": 0.257, "relaxation_settled": true, "thickest_mixed_layer_angstrom": 0.0, "contact_atoms": 45, "contact_atoms_over_3.6_angstrom_from_the_semiconductors": 27, "structure_from_the_learned_potential": {"lattice_angstrom": [[5.11, 5.11, 0.0], [-5.11, 5.11, 0.0], [0.349, 2.239, 34.596]], "species": ["Au", "Au", "Au", "Au", "Au", "Hf", "Hf", "Hf", "Hf", "Hf", "N", "N", "B", "N", "N", "N", "N", "B", "B", "B", "B", "B", "B", "B", "B", "N", "N", "N", "N", "N", "N", "N", "N", "B", "B", "B", "B", "B", "B", "B", "B", "N", "N", "N", "N", "N", "N", "N", "N", "B", "B", "B", "B", "B", "B", "B", "B", "N", "N", "N", "N", "N", "N", "N", "N", "B", "B", "B", "B", "B", "B", "B", "B", "N", "N", "N", "N", "N", "N", "N", "N", "B", "B", "B", "B", "B", "B", "B", "B", "N", "N", "N", "N", "N", "N", "N", "N", "B", "B", "B", "B", "B", "B", "B", "B", "N", "N", "N", "N", "N", "N", "N", "N", "B", "B", "B", "B", "B", "B", "B", "B", "N", "N", "N", "N", "N", "N", "N", "N", "B", "B", "B", "B", "B", "B", "B", "B", "N", "N", "N", "N", "N", "N", "N", "N", "B", "B", "B", "B", "B", "B", "B", "B", "N", "N", "N", "N", "B", "N", "N", "Hf", "Hf", "Hf", "Hf", "Hf", "Au", "Au", "Au", "Au", "Au", "Hf", "Hf", "Hf", "Hf", "Hf", "Hf", "Hf", "Hf", "Hf", "Hf", "Au", "Au", "Au", "Au", "Au", "Hf", "Hf", "Hf", "Hf", "Hf", "Hf", "Hf", "Hf", "Hf", "Hf"], "cartesian_positions_angstrom": [[1.498, 7.49, -11.693], [-0.456, 1.373, -11.494], [3.401, 3.399, -11.492], [0.532, 4.394, -11.422], [-2.572, 5.619, -11.352], [0.412, 9.434, -9.718], [2.526, 5.581, -9.693], [-1.595, 3.526, -9.614], [-0.289, 6.498, -9.421], [1.495, 2.317, -9.279], [1.928, 7.626, -8.599], [-0.351, 2.515, -8.48], [-1.377, 8.259, -8.282], [-1.266, 5.116, -8.147], [1.268, 5.003, -8.145], [-3.821, 5.269, -8.123], [3.85, 4.772, -8.112], [-2.553, 5.151, -7.296], [0.012, 5.047, -7.27], [-5.085, 5.119, -7.233], [2.52, 5.054, -7.219], [2.392, 7.644, -7.218], [0.26, 2.535, -7.159], [2.354, 2.59, -7.094], [-0.244, 7.709, -7.088], [-2.559, 3.799, -6.391], [2.571, 6.397, -6.382], [0.0, 6.406, -6.352], [0.021, 3.818, -6.306], [0.019, 1.258, -6.311], [0.018, 8.946, -6.294], [-2.538, 6.371, -6.293], [2.519, 3.863, -6.234], [-1.272, 3.812, -5.43], [-1.259, 1.298, -5.421], [1.267, 6.4, -5.419], [-3.823, 3.823, -5.398], [-1.29, 6.378, -5.391], [-3.825, 6.366, -5.382], [1.257, 3.857, -5.352], [3.813, 3.846, -5.366], [-1.28, 5.097, -4.525], [1.296, 7.657, -4.522], [-1.281, 2.556, -4.518], [-3.824, 5.094, -4.507], [3.834, 5.126, -4.515], [1.268, 5.146, -4.504], [-1.276, 7.663, -4.507], [1.263, 2.552, -4.493], [5.114, 5.116, -3.602], [-0.007, 2.548, -3.595], [-2.546, 2.55, -3.599], [-2.554, 5.103, -3.603], [2.549, 2.552, -3.596], [2.554, 5.127, -3.599], [-0.007, 5.116, -3.602], [0.006, 7.662, -3.604], [0.0, 1.278, -2.71], [0.0, 3.832, -2.71], [-2.555, 3.832, -2.71], [-2.555, 6.387, -2.71], [2.555, 3.832, -2.71], [2.555, 6.387, -2.71], [0.0, 6.387, -2.71], [0.0, 8.942, -2.71], [-3.832, 3.832, -1.807], [1.278, 1.278, -1.807], [3.832, 6.387, -1.807], [-1.278, 3.832, -1.807], [-1.278, 6.387, -1.807], [3.832, 3.832, -1.807], [1.278, 3.832, -1.807], [1.278, 6.387, -1.807], [-3.832, 5.11, -0.903], [1.278, 2.555, -0.903], [-1.278, 2.555, -0.903], [-1.278, 5.11, -0.903], [-1.278, 7.665, -0.903], [3.832, 5.11, -0.903], [1.278, 5.11, -0.903], [1.278, 7.665, -0.903], [-2.555, 2.555, 0.0], [-2.555, 5.11, 0.0], [5.11, 5.11, 0.0], [0.0, 2.555, 0.0], [0.0, 5.11, 0.0], [0.0, 7.665, 0.0], [2.555, 2.555, 0.0], [2.555, 5.11, 0.0], [-2.555, 3.832, 0.903], [-2.555, 6.387, 0.903], [0.0, 1.278, 0.903], [0.0, 3.832, 0.903], [0.0, 6.387, 0.903], [0.0, 8.942, 0.903], [2.555, 3.832, 0.903], [2.555, 6.387, 0.903], [3.832, 6.387, 1.807], [-1.278, 3.832, 1.807], [-3.832, 3.832, 1.807], [1.278, 1.278, 1.807], [1.278, 3.832, 1.807], [1.278, 6.387, 1.807], [-1.278, 6.387, 1.807], [3.832, 3.832, 1.807], [-1.278, 2.555, 2.71], [-1.278, 5.11, 2.71], [-3.832, 5.11, 2.71], [1.278, 2.555, 2.71], [1.278, 5.11, 2.71], [1.278, 7.665, 2.71], [-1.278, 7.665, 2.71], [3.832, 5.11, 2.71], [5.104, 5.113, 3.607], [0.001, 2.55, 3.606], [2.564, 7.67, 3.601], [-2.549, 5.12, 3.608], [2.554, 2.55, 3.619], [2.561, 5.104, 3.606], [-0.004, 5.11, 3.606], [-0.006, 7.667, 3.609], [-2.541, 3.848, 4.498], [2.568, 6.382, 4.509], [0.002, 6.385, 4.52], [-0.003, 8.95, 4.513], [-0.004, 3.827, 4.515], [2.554, 3.825, 4.525], [-0.008, 1.278, 4.518], [-2.563, 6.387, 4.536], [-3.814, 3.848, 5.368], [1.29, 6.403, 5.376], [-1.282, 3.829, 5.391], [1.276, 3.816, 5.4], [3.842, 6.371, 5.412], [-1.286, 8.933, 5.417], [-1.28, 6.399, 5.418], [1.26, 1.271, 5.43], [1.302, 7.701, 6.245], [1.285, 5.096, 6.299], [-1.293, 2.552, 6.315], [-3.838, 5.102, 6.329], [-1.275, 7.65, 6.342], [-1.275, 5.094, 6.35], [3.836, 5.119, 6.352], [1.257, 2.558, 6.385], [0.021, 5.133, 7.076], [0.062, 7.902, 7.148], [0.017, 9.845, 7.152], [-0.053, 2.53, 7.158], [-2.59, 2.601, 7.201], [2.568, 5.101, 7.264], [-2.603, 5.109, 7.32], [-2.516, 7.662, 7.349], [2.287, 6.425, 8.095], [-2.636, 3.849, 8.149], [2.696, 3.846, 8.16], [-2.586, 6.372, 8.208], [0.77, 6.701, 8.472], [0.128, 5.295, 8.49], [-0.237, 2.492, 8.528], [-0.168, 8.805, 9.333], [-2.088, 2.603, 9.69], [0.93, 1.473, 9.701], [1.782, 4.659, 9.79], [-1.367, 5.658, 9.831], [3.958, 5.559, 11.414], [-2.143, 7.811, 11.496], [0.752, 6.843, 11.422], [-3.357, 4.481, 11.541], [-0.174, 3.591, 11.676], [-0.205, 8.714, 13.483], [-1.21, 5.681, 13.399], [-2.261, 2.545, 13.414], [1.863, 4.691, 13.414], [0.855, 1.54, 13.388], [3.899, 5.674, 15.457], [-2.258, 7.704, 15.447], [-3.234, 4.632, 15.437], [0.823, 6.657, 15.49], [-0.187, 3.607, 15.404], [-2.23, 2.611, 17.342], [1.849, 4.624, 17.369], [0.836, 1.571, 17.33], [-0.182, 8.735, 17.284], [-1.227, 5.635, 17.342], [3.913, 5.643, 19.201], [-2.226, 7.686, 19.214], [-3.266, 4.634, 19.254], [0.827, 6.697, 19.218], [-0.198, 3.618, 19.214], [-2.21, 2.555, 21.227], [1.846, 4.634, 21.207], [0.828, 1.588, 21.248], [-0.223, 8.704, 21.278], [-1.196, 5.681, 21.265]]}, "structure_relaxed_in_r2scan": {"lattice_angstrom": [[5.11, 5.11, 0.0], [-5.11, 5.11, 0.0], [0.233, 2.318, 34.64]], "species": ["Au", "Au", "Au", "Au", "Au", "Hf", "Hf", "Hf", "Hf", "Hf", "N", "N", "B", "N", "N", "N", "N", "B", "B", "B", "B", "B", "B", "B", "B", "N", "N", "N", "N", "N", "N", "N", "N", "B", "B", "B", "B", "B", "B", "B", "B", "N", "N", "N", "N", "N", "N", "N", "N", "B", "B", "B", "B", "B", "B", "B", "B", "N", "N", "N", "N", "N", "N", "N", "N", "B", "B", "B", "B", "B", "B", "B", "B", "N", "N", "N", "N", "N", "N", "N", "N", "B", "B", "B", "B", "B", "B", "B", "B", "N", "N", "N", "N", "N", "N", "N", "N", "B", "B", "B", "B", "B", "B", "B", "B", "N", "N", "N", "N", "N", "N", "N", "N", "B", "B", "B", "B", "B", "B", "B", "B", "N", "N", "N", "N", "N", "N", "N", "N", "B", "B", "B", "B", "B", "B", "B", "B", "N", "N", "N", "N", "N", "N", "N", "N", "B", "B", "B", "B", "B", "B", "B", "B", "N", "N", "N", "N", "B", "N", "N", "Hf", "Hf", "Hf", "Hf", "Hf", "Au", "Au", "Au", "Au", "Au", "Hf", "Hf", "Hf", "Hf", "Hf", "Hf", "Hf", "Hf", "Hf", "Hf", "Au", "Au", "Au", "Au", "Au", "Hf", "Hf", "Hf", "Hf", "Hf", "Hf", "Hf", "Hf", "Hf", "Hf"], "cartesian_positions_angstrom": [[1.413, 7.375, -11.711], [-0.516, 1.203, -11.54], [3.439, 3.367, -11.586], [0.555, 4.312, -11.517], [-2.661, 5.452, -11.394], [0.48, 9.236, -9.648], [2.474, 5.509, -9.708], [-1.512, 3.376, -9.694], [-0.59, 6.347, -9.652], [1.508, 2.193, -9.317], [2.023, 7.698, -8.595], [-0.292, 2.491, -8.469], [-1.346, 8.195, -8.309], [-1.27, 5.081, -8.165], [1.277, 5.027, -8.152], [-3.847, 5.255, -8.126], [3.845, 4.738, -8.151], [-2.562, 5.135, -7.319], [0.004, 5.045, -7.305], [-5.084, 5.111, -7.241], [2.521, 5.043, -7.234], [2.428, 7.67, -7.226], [0.243, 2.529, -7.152], [2.469, 2.568, -7.119], [-0.277, 7.688, -7.085], [-2.572, 3.814, -6.372], [2.57, 6.392, -6.387], [-0.004, 6.392, -6.358], [0.023, 3.813, -6.316], [0.009, 1.257, -6.3], [0.012, 8.934, -6.29], [-2.542, 6.376, -6.296], [2.519, 3.842, -6.248], [-1.274, 3.815, -5.449], [-1.266, 1.292, -5.43], [1.266, 6.391, -5.43], [-3.83, 3.818, -5.409], [-1.292, 6.374, -5.408], [-3.823, 6.355, -5.398], [1.258, 3.842, -5.379], [3.807, 3.847, -5.378], [-1.272, 5.098, -4.525], [1.282, 7.656, -4.52], [-1.282, 2.557, -4.522], [-3.82, 5.091, -4.504], [3.831, 5.12, -4.509], [1.272, 5.12, -4.509], [-1.277, 7.662, -4.503], [1.275, 2.544, -4.499], [5.114, 5.112, -3.61], [0.0, 2.552, -3.613], [-2.553, 2.553, -3.616], [-2.548, 5.104, -3.612], [2.552, 2.552, -3.605], [2.553, 5.12, -3.609], [-0.002, 5.113, -3.612], [-0.002, 7.662, -3.611], [0.0, 1.278, -2.71], [0.0, 3.832, -2.71], [-2.555, 3.832, -2.71], [-2.555, 6.387, -2.71], [2.555, 3.832, -2.71], [2.555, 6.387, -2.71], [0.0, 6.387, -2.71], [0.0, 8.942, -2.71], [-3.832, 3.832, -1.807], [1.278, 1.278, -1.807], [3.832, 6.387, -1.807], [-1.278, 3.832, -1.807], [-1.278, 6.387, -1.807], [3.832, 3.832, -1.807], [1.278, 3.832, -1.807], [1.278, 6.387, -1.807], [-3.832, 5.11, -0.903], [1.278, 2.555, -0.903], [-1.278, 2.555, -0.903], [-1.278, 5.11, -0.903], [-1.278, 7.665, -0.903], [3.832, 5.11, -0.903], [1.278, 5.11, -0.903], [1.278, 7.665, -0.903], [-2.555, 2.555, 0.0], [-2.555, 5.11, 0.0], [5.11, 5.11, 0.0], [0.0, 2.555, 0.0], [0.0, 5.11, 0.0], [0.0, 7.665, 0.0], [2.555, 2.555, 0.0], [2.555, 5.11, 0.0], [-2.555, 3.832, 0.903], [-2.555, 6.387, 0.903], [0.0, 1.278, 0.903], [0.0, 3.832, 0.903], [0.0, 6.387, 0.903], [0.0, 8.942, 0.903], [2.555, 3.832, 0.903], [2.555, 6.387, 0.903], [3.832, 6.387, 1.807], [-1.278, 3.832, 1.807], [-3.832, 3.832, 1.807], [1.278, 1.278, 1.807], [1.278, 3.832, 1.807], [1.278, 6.387, 1.807], [-1.278, 6.387, 1.807], [3.832, 3.832, 1.807], [-1.278, 2.555, 2.71], [-1.278, 5.11, 2.71], [-3.832, 5.11, 2.71], [1.278, 2.555, 2.71], [1.278, 5.11, 2.71], [1.278, 7.665, 2.71], [-1.278, 7.665, 2.71], [3.832, 5.11, 2.71], [5.107, 5.113, 3.614], [-0.0, 2.548, 3.613], [2.561, 7.669, 3.608], [-2.551, 5.112, 3.611], [2.553, 2.552, 3.62], [2.555, 5.106, 3.613], [-0.001, 5.11, 3.608], [-0.004, 7.668, 3.609], [-2.545, 3.842, 4.504], [2.564, 6.383, 4.508], [-0.004, 6.387, 4.506], [-0.014, 8.95, 4.503], [-0.002, 3.826, 4.509], [2.546, 3.826, 4.521], [-0.001, 1.278, 4.524], [-2.561, 6.386, 4.529], [-3.827, 3.857, 5.377], [1.282, 6.407, 5.385], [-1.275, 3.83, 5.404], [1.27, 3.826, 5.412], [3.84, 6.371, 5.428], [-1.297, 8.942, 5.429], [-1.279, 6.404, 5.423], [1.266, 1.274, 5.45], [1.282, 7.708, 6.243], [1.273, 5.101, 6.3], [-1.278, 2.545, 6.325], [-3.846, 5.101, 6.326], [-1.273, 7.655, 6.338], [-1.28, 5.106, 6.327], [3.831, 5.118, 6.354], [1.257, 2.572, 6.375], [-0.001, 5.147, 7.078], [0.055, 7.875, 7.146], [0.014, 9.92, 7.214], [-0.031, 2.554, 7.182], [-2.593, 2.605, 7.194], [2.56, 5.115, 7.276], [-2.602, 5.104, 7.307], [-2.538, 7.664, 7.342], [2.284, 6.447, 8.088], [-2.602, 3.839, 8.122], [2.694, 3.856, 8.16], [-2.612, 6.362, 8.19], [0.754, 6.666, 8.484], [0.097, 5.284, 8.485], [-0.116, 2.662, 8.577], [-0.388, 8.726, 9.308], [-2.133, 2.627, 9.669], [0.759, 1.256, 9.6], [1.557, 4.422, 9.766], [-1.395, 5.779, 9.817], [3.728, 5.555, 11.382], [-2.35, 7.719, 11.545], [0.77, 6.816, 11.361], [-3.442, 4.479, 11.518], [-0.36, 3.613, 11.751], [-0.34, 8.675, 13.416], [-1.334, 5.654, 13.408], [-2.415, 2.533, 13.407], [1.716, 4.655, 13.398], [0.684, 1.512, 13.329], [3.77, 5.621, 15.458], [-2.414, 7.679, 15.442], [-3.394, 4.618, 15.441], [0.686, 6.65, 15.486], [-0.337, 3.554, 15.404], [-2.368, 2.568, 17.344], [1.703, 4.59, 17.321], [0.685, 1.53, 17.399], [-0.333, 8.703, 17.304], [-1.372, 5.615, 17.271], [3.744, 5.608, 19.234], [-2.375, 7.654, 19.215], [-3.402, 4.598, 19.25], [0.674, 6.649, 19.221], [-0.332, 3.606, 19.217], [-2.363, 2.556, 21.235], [1.693, 4.606, 21.275], [0.69, 1.548, 21.25], [-0.371, 8.672, 21.287], [-1.351, 5.621, 21.319]]}}], "notes_on_the_results": {"notes": ["the search could add or remove atoms at the chemical potentials given, as if from a reservoir, and the interface energy includes what that gained; had the two crystals been their only source, with pure elements left over, the same cells would give 2.54 J/m², or less if those elements reacted in turn"]}, "run_times": ["structure search with the learned potential PET-MAD (195 atoms): 1,498 s on 16 vCPUs (AMD EPYC).", "r²SCAN relaxation in our DFT code (195 atoms): 713 s on 16 vCPUs (AMD EPYC).", "r²SCAN single point in our DFT code (195 atoms): 806 s on 16 vCPUs (AMD EPYC)."]}